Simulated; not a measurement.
{"material": "amorphous Ga₀.₉Hf₀.₁O₁.₅₅ on GaN", "family": "amorphous insulators on GaN and silicon carbide", "design": {"channel": "GaN", "host": "Ga", "guest": "Hf", "share": 0.1, "nitrogen": 0}, "what": "one periodic stack of amorphous Ga₀.₉Hf₀.₁O₁.₅₅ and GaN(0001), with two interfaces", "formula": "Ga164Hf5H18N120O85", "method": "Quenched from the melt with the learned potential PET-MAD, and partly relaxed in r²SCAN with the channel's inner planes held. The barriers use this stack's line-up, HSE06 edges for the channel, and dielectric-dependent PBE0 edges for the vibrating glass. The channel is two mirrored halves, whose backs are capped with hydrogen and face each other across a gap.", "check_against_measurements": {"summary": "Barriers for holes were compared with 18 photoemission values from three groups, mostly of simple oxides on GaN. A change of insulator within one group's values was 0.63 eV off, against 1.03 eV for predicting no change, but among the metal oxides alone it was hardly better than predicting no change. Barriers for electrons failed the same check (1.6 eV off, no better than no change), and oxynitrides, the interface's own dipole and the other properties are unchecked.", "properties": {"barrier for holes": {"bar": "missed, with an error in a change of 0.63 eV, where 0.5 was allowed and predicting no change gives 1.03", "least_change_taken_as_resolved": "0.65 eV"}}, "failed": {"barrier for electrons": "an error in a change of 1.63 eV, against a bar of 0.50 and 1.60 for predicting no change"}}, "known_limit": "Against 12 measured cases on GaN and SiC, ten of this method's conduction edges were within about 0.8 eV, as often high as low. MgO's was about 3 eV too low, and that of an oxide of Al and Ti 1.5 eV too high. So a change in the barrier for electrons between insulators was no better than predicting none.", "caveats": ["By our own rule, a cell is partly crystallised if its cations' strongest Bragg peak is over half a perfect crystal's. Glassy ones have 0.15 to 0.4 of it, and some lie between.", "The hybrid's gaps of these glasses can miss those of real films by about 2 eV either way. Silica's is 9.9 eV against a measured 8.9 (Afanas'ev and Stesmans, 2000), and MgO's barriers on GaN are 2.3 eV for holes and 0.1 for electrons, against a measured 1.2 and 2.8 (Supardan and colleagues, 2019)."], "against_photoemission": "This very pair wasn't compared. In the check's Ga₂O₃ on GaN, the insulator's conduction edge over the channel's valence edge is 0.38 eV below one group's measured value, and the barrier for holes is within 0.1 eV of one group's measured value. This design may miss by another amount.", "quench_ps": 13.8, "partly_crystallised": false, "strongest_bragg_peak_of_the_cations": 0.309, "barriers_ev": {"electrons": 0.61, "holes": 1.108}, "r2scan_gap_at_one_k_point_ev": 2.229, "largest_force_left_ev_angstrom": 0.043, "structure_from_learned_potential": {"lattice_angstrom": [[9.567, 5.524, 0.0], [-9.567, 5.524, 0.0], [0.0, 0.0, 47.705]], "sites_fractional": [["Ga", 0.9983, 0.5007, 0.587], ["Ga", 0.1631, 0.8295, 0.5873], ["Ga", 0.9992, 0.9997, 0.5859], ["Ga", 0.159, 0.3287, 0.5911], ["Ga", 0.3289, 0.6669, 0.5898], ["Ga", 0.329, 0.1691, 0.5888], ["Ga", 0.4997, 0.5038, 0.5857], ["Ga", 0.6646, 0.8331, 0.5867], ["Ga", 0.4974, 0.0016, 0.5884], ["Ga", 0.6663, 0.331, 0.5887], ["Ga", 0.8328, 0.6691, 0.5858], ["Ga", 0.8276, 0.1621, 0.5881], ["N", 0.1657, 0.6651, 0.5738], ["N", 0.3301, 0.0017, 0.5757], ["N", 0.1645, 0.1692, 0.5746], ["N", 0.3258, 0.4972, 0.5765], ["N", 0.4961, 0.8327, 0.5753], ["N", 0.4995, 0.3332, 0.5749], ["N", 0.6656, 0.6691, 0.5728], ["N", 0.8313, 0.9995, 0.5741], ["N", 0.6643, 0.1653, 0.5745], ["N", 0.8301, 0.4988, 0.5748], ["N", 0.0005, 0.835, 0.5731], ["N", 0.9954, 0.3297, 0.5754], ["Ga", 0.167, 0.6666, 0.5335], ["Ga", 0.3329, 0.0005, 0.5342], ["Ga", 0.1669, 0.1679, 0.5338], ["Ga", 0.3311, 0.4994, 0.5346], ["Ga", 0.4989, 0.833, 0.5341], ["Ga", 0.5002, 0.3328, 0.5339], ["Ga", 0.6668, 0.6673, 0.5327], ["Ga", 0.833, 0.0001, 0.5333], ["Ga", 0.6665, 0.1665, 0.5338], ["Ga", 0.8327, 0.4993, 0.5337], ["Ga", 0.0005, 0.8337, 0.5329], ["Ga", 0.9999, 0.3324, 0.5343], ["N", 0.0, 0.5, 0.5203], ["N", 0.1667, 0.8333, 0.5203], ["N", 0.0, 0.0, 0.5203], ["N", 0.1667, 0.3333, 0.5203], ["N", 0.3333, 0.6667, 0.5203], ["N", 0.3333, 0.1667, 0.5203], ["N", 0.5, 0.5, 0.5203], ["N", 0.6667, 0.8333, 0.5203], ["N", 0.5, 0.0, 0.5203], ["N", 0.6667, 0.3333, 0.5203], ["N", 0.8333, 0.6667, 0.5203], ["N", 0.8333, 0.1667, 0.5203], ["Ga", 0.0, 0.5, 0.4793], ["Ga", 0.1667, 0.8333, 0.4793], ["Ga", 0.0, 0.0, 0.4793], ["Ga", 0.1667, 0.3333, 0.4793], ["Ga", 0.3333, 0.6667, 0.4793], ["Ga", 0.3333, 0.1667, 0.4793], ["Ga", 0.5, 0.5, 0.4793], ["Ga", 0.6667, 0.8333, 0.4793], ["Ga", 0.5, 0.0, 0.4793], ["Ga", 0.6667, 0.3333, 0.4793], ["Ga", 0.8333, 0.6667, 0.4793], ["Ga", 0.8333, 0.1667, 0.4793], ["N", 0.1667, 0.6667, 0.4658], ["N", 0.3333, 1.0, 0.4658], ["N", 0.1667, 0.1667, 0.4658], ["N", 0.3333, 0.5, 0.4658], ["N", 0.5, 0.8333, 0.4658], ["N", 0.5, 0.3333, 0.4658], ["N", 0.6667, 0.6667, 0.4658], ["N", 0.8333, 1.0, 0.4658], ["N", 0.6667, 0.1667, 0.4658], ["N", 0.8333, 0.5, 0.4658], ["N", 0.0, 0.8333, 0.4658], ["N", 1.0, 0.3333, 0.4658], ["Ga", 0.1667, 0.6667, 0.4248], ["Ga", 0.3333, 1.0, 0.4248], ["Ga", 0.1667, 0.1667, 0.4248], ["Ga", 0.3333, 0.5, 0.4248], ["Ga", 0.5, 0.8333, 0.4248], ["Ga", 0.5, 0.3333, 0.4248], ["Ga", 0.6667, 0.6667, 0.4248], ["Ga", 0.8333, 1.0, 0.4248], ["Ga", 0.6667, 0.1667, 0.4248], ["Ga", 0.8333, 0.5, 0.4248], ["Ga", 0.0, 0.8333, 0.4248], ["Ga", 1.0, 0.3333, 0.4248], ["N", 0.0, 0.5, 0.4114], ["N", 0.1667, 0.8333, 0.4114], ["N", 0.0, 0.0, 0.4114], ["N", 0.1667, 0.3333, 0.4114], ["N", 0.3333, 0.6667, 0.4114], ["N", 0.3333, 0.1667, 0.4114], ["N", 0.5, 0.5, 0.4114], ["N", 0.6667, 0.8333, 0.4114], ["N", 0.5, 0.0, 0.4114], ["N", 0.6667, 0.3333, 0.4114], ["N", 0.8333, 0.6667, 0.4114], ["N", 0.8333, 0.1667, 0.4114], ["Ga", 0.0, 0.5, 0.3704], ["Ga", 0.1667, 0.8333, 0.3704], ["Ga", 0.0, 0.0, 0.3704], ["Ga", 0.1667, 0.3333, 0.3704], ["Ga", 0.3333, 0.6667, 0.3704], ["Ga", 0.3333, 0.1667, 0.3704], ["Ga", 0.5, 0.5, 0.3704], ["Ga", 0.6667, 0.8333, 0.3704], ["Ga", 0.5, 0.0, 0.3704], ["Ga", 0.6667, 0.3333, 0.3704], ["Ga", 0.8333, 0.6667, 0.3704], ["Ga", 0.8333, 0.1667, 0.3704], ["N", 0.1667, 0.6667, 0.357], ["N", 0.3333, 1.0, 0.357], ["N", 0.1667, 0.1667, 0.357], ["N", 0.3333, 0.5, 0.357], ["N", 0.5, 0.8333, 0.357], ["N", 0.5, 0.3333, 0.357], ["N", 0.6667, 0.6667, 0.357], ["N", 0.8333, 1.0, 0.357], ["N", 0.6667, 0.1667, 0.357], ["N", 0.8333, 0.5, 0.357], ["N", 0.0, 0.8333, 0.357], ["N", 1.0, 0.3333, 0.357], ["H", 0.3333, 1.0, 0.3356], ["H", 0.1667, 0.1667, 0.3356], ["H", 0.3333, 0.5, 0.3356], ["H", 0.5, 0.8333, 0.3356], ["H", 0.6667, 0.6667, 0.3356], ["H", 0.6667, 0.1667, 0.3356], ["H", 0.8333, 0.5, 0.3356], ["H", 0.0, 0.8333, 0.3356], ["H", 1.0, 0.3333, 0.3356], ["Ga", 0.9945, 0.496, 0.0002], ["Ga", 0.1687, 0.8338, 0.0009], ["Ga", 0.0063, 0.0056, 0.9986], ["Ga", 0.1686, 0.3349, 0.9981], ["Ga", 0.3301, 0.6638, 0.0012], ["Ga", 0.3361, 0.1672, 0.0022], ["Ga", 0.5049, 0.5019, 0.999], ["Ga", 0.6638, 0.8317, 0.9992], ["Ga", 0.502, 0.0018, 0.0004], ["Ga", 0.667, 0.3347, 0.001], ["Ga", 0.8414, 0.6744, 0.0019], ["Ga", 0.8374, 0.1666, 0.0001], ["N", 0.1628, 0.6632, 0.0134], ["N", 0.3361, 0.9984, 0.0146], ["N", 0.1697, 0.1715, 0.0136], ["N", 0.3367, 0.4979, 0.0129], ["N", 0.4981, 0.8327, 0.0134], ["N", 0.5024, 0.3372, 0.0139], ["N", 0.6687, 0.6688, 0.013], ["N", 0.8338, 0.9966, 0.0125], ["N", 0.6711, 0.1694, 0.0134], ["N", 0.8327, 0.5013, 0.0141], ["N", 0.0052, 0.8409, 0.0141], ["N", 0.002, 0.3332, 0.0133], ["Ga", 0.166, 0.6662, 0.0544], ["Ga", 0.3338, 0.9994, 0.0549], ["Ga", 0.1666, 0.1675, 0.0542], ["Ga", 0.3336, 0.4986, 0.054], ["Ga", 0.5, 0.8334, 0.0543], ["Ga", 0.5004, 0.3344, 0.0547], ["Ga", 0.6665, 0.667, 0.0542], ["Ga", 0.8337, 0.9991, 0.0538], ["Ga", 0.6676, 0.1671, 0.0544], ["Ga", 0.8335, 0.4999, 0.0547], ["Ga", 0.0011, 0.8353, 0.0546], ["Ga", 0.0007, 0.3333, 0.0542], ["N", 0.0, 0.5, 0.0679], ["N", 0.1667, 0.8333, 0.0679], ["N", 0.0, 0.0, 0.0679], ["N", 0.1667, 0.3333, 0.0679], ["N", 0.3333, 0.6667, 0.0679], ["N", 0.3333, 0.1667, 0.0679], ["N", 0.5, 0.5, 0.0679], ["N", 0.6667, 0.8333, 0.0679], ["N", 0.5, 0.0, 0.0679], ["N", 0.6667, 0.3333, 0.0679], ["N", 0.8333, 0.6667, 0.0679], ["N", 0.8333, 0.1667, 0.0679], ["Ga", 0.0, 0.5, 0.1089], ["Ga", 0.1667, 0.8333, 0.1089], ["Ga", 0.0, 0.0, 0.1089], ["Ga", 0.1667, 0.3333, 0.1089], ["Ga", 0.3333, 0.6667, 0.1089], ["Ga", 0.3333, 0.1667, 0.1089], ["Ga", 0.5, 0.5, 0.1089], ["Ga", 0.6667, 0.8333, 0.1089], ["Ga", 0.5, 0.0, 0.1089], ["Ga", 0.6667, 0.3333, 0.1089], ["Ga", 0.8333, 0.6667, 0.1089], ["Ga", 0.8333, 0.1667, 0.1089], ["N", 0.1667, 0.6667, 0.1223], ["N", 0.3333, 1.0, 0.1223], ["N", 0.1667, 0.1667, 0.1223], ["N", 0.3333, 0.5, 0.1223], ["N", 0.5, 0.8333, 0.1223], ["N", 0.5, 0.3333, 0.1223], ["N", 0.6667, 0.6667, 0.1223], ["N", 0.8333, 1.0, 0.1223], ["N", 0.6667, 0.1667, 0.1223], ["N", 0.8333, 0.5, 0.1223], ["N", 0.0, 0.8333, 0.1223], ["N", 1.0, 0.3333, 0.1223], ["Ga", 0.1667, 0.6667, 0.1633], ["Ga", 0.3333, 1.0, 0.1633], ["Ga", 0.1667, 0.1667, 0.1633], ["Ga", 0.3333, 0.5, 0.1633], ["Ga", 0.5, 0.8333, 0.1633], ["Ga", 0.5, 0.3333, 0.1633], ["Ga", 0.6667, 0.6667, 0.1633], ["Ga", 0.8333, 1.0, 0.1633], ["Ga", 0.6667, 0.1667, 0.1633], ["Ga", 0.8333, 0.5, 0.1633], ["Ga", 0.0, 0.8333, 0.1633], ["Ga", 1.0, 0.3333, 0.1633], ["N", 0.0, 0.5, 0.1767], ["N", 0.1667, 0.8333, 0.1767], ["N", 0.0, 0.0, 0.1767], ["N", 0.1667, 0.3333, 0.1767], ["N", 0.3333, 0.6667, 0.1767], ["N", 0.3333, 0.1667, 0.1767], ["N", 0.5, 0.5, 0.1767], ["N", 0.6667, 0.8333, 0.1767], ["N", 0.5, 0.0, 0.1767], ["N", 0.6667, 0.3333, 0.1767], ["N", 0.8333, 0.6667, 0.1767], ["N", 0.8333, 0.1667, 0.1767], ["Ga", 0.0, 0.5, 0.2178], ["Ga", 0.1667, 0.8333, 0.2178], ["Ga", 0.0, 0.0, 0.2178], ["Ga", 0.1667, 0.3333, 0.2178], ["Ga", 0.3333, 0.6667, 0.2178], ["Ga", 0.3333, 0.1667, 0.2178], ["Ga", 0.5, 0.5, 0.2178], ["Ga", 0.6667, 0.8333, 0.2178], ["Ga", 0.5, 0.0, 0.2178], ["Ga", 0.6667, 0.3333, 0.2178], ["Ga", 0.8333, 0.6667, 0.2178], ["Ga", 0.8333, 0.1667, 0.2178], ["N", 0.1667, 0.6667, 0.2312], ["N", 0.3333, 1.0, 0.2312], ["N", 0.1667, 0.1667, 0.2312], ["N", 0.3333, 0.5, 0.2312], ["N", 0.5, 0.8333, 0.2312], ["N", 0.5, 0.3333, 0.2312], ["N", 0.6667, 0.6667, 0.2312], ["N", 0.8333, 1.0, 0.2312], ["N", 0.6667, 0.1667, 0.2312], ["N", 0.8333, 0.5, 0.2312], ["N", 0.0, 0.8333, 0.2312], ["N", 1.0, 0.3333, 0.2312], ["H", 0.3333, 1.0, 0.2526], ["H", 0.1667, 0.1667, 0.2526], ["H", 0.3333, 0.5, 0.2526], ["H", 0.5, 0.8333, 0.2526], ["H", 0.6667, 0.6667, 0.2526], ["H", 0.6667, 0.1667, 0.2526], ["H", 0.8333, 0.5, 0.2526], ["H", 0.0, 0.8333, 0.2526], ["H", 1.0, 0.3333, 0.2526], ["O", 0.5057, 0.0926, 0.8591], ["Ga", 0.8807, 0.9536, 0.7008], ["O", 0.4236, 0.2656, 0.8699], ["O", 0.7883, 0.6538, 0.723], ["O", 0.4463, 0.5589, 0.7177], ["O", 0.3979, 0.6345, 0.9105], ["Ga", 0.8392, 0.9929, 0.6434], ["Ga", 0.6729, 0.0025, 0.9441], ["Ga", 0.47, 0.587, 0.8095], ["O", 0.964, 0.1021, 0.6738], ["Ga", 0.7383, 0.8106, 0.7903], ["Ga", 0.1825, 0.0895, 0.7346], ["Ga", 0.6899, 0.4584, 0.7336], ["O", 0.5319, 0.5268, 0.6234], ["O", 0.1637, 0.8866, 0.8151], ["Ga", 0.925, 0.47, 0.7655], ["Ga", 0.2851, 0.2781, 0.7984], ["Ga", 0.7524, 0.8578, 0.8466], ["O", 0.1802, 0.9539, 0.8719], ["Ga", 0.4199, 0.6193, 0.7503], ["Ga", 0.8338, 0.3628, 0.9288], ["Ga", 0.9374, 0.4053, 0.7016], ["Ga", 0.1733, 0.4658, 0.7907], ["O", 0.9994, 1.0, 0.6251], ["O", 0.2471, 0.604, 0.7625], ["Hf", 0.6467, 0.1477, 0.6585], ["Ga", 0.5075, 0.1638, 0.9421], ["O", 0.3161, 0.6834, 0.6285], ["O", 0.2758, 0.8029, 0.672], ["O", 0.8403, 0.9699, 0.8125], ["O", 0.6529, 0.3448, 0.9617], ["O", 0.8908, 0.8565, 0.8653], ["O", 0.2941, 0.5818, 0.8201], ["O", 0.626, 0.825, 0.9601], ["Hf", 0.6315, 0.0309, 0.8818], ["O", 0.0055, 0.9407, 0.7258], ["O", 0.1046, 0.7641, 0.721], ["Ga", 0.5383, 0.2583, 0.8392], ["O", 0.8148, 0.1415, 0.6276], ["Ga", 0.141, 0.5001, 0.9431], ["O", 0.8544, 0.6771, 0.9635], ["O", 0.2231, 0.1197, 0.7718], ["O", 0.9863, 0.3374, 0.9171], ["O", 0.589, 0.9362, 0.6701], ["Ga", 0.2995, 0.3137, 0.8564], ["Ga", 0.3009, 0.0304, 0.7938], ["O", 0.0355, 0.6795, 0.7682], ["Ga", 0.7037, 0.5245, 0.9475], ["Ga", 0.3208, 0.7463, 0.9037], ["O", 0.8392, 0.6978, 0.6236], ["Hf", 0.2575, 0.7771, 0.7472], ["O", 0.7889, 0.4406, 0.7025], ["Ga", 0.4259, 0.844, 0.6485], ["O", 0.2161, 0.4015, 0.8737], ["O", 0.9772, 0.4815, 0.9612], ["Ga", 0.1437, 0.8016, 0.8507], ["O", 0.0056, 0.4936, 0.6253], ["O", 0.7494, 0.4407, 0.767], ["O", 0.3158, 0.6282, 0.9633], ["O", 0.4274, 0.8012, 0.7277], ["O", 0.2005, 0.2206, 0.7093], ["Ga", 0.0063, 0.1727, 0.94], ["Ga", 0.1275, 0.6495, 0.6498], ["O", 0.6777, 0.837, 0.6259], ["O", 0.6115, 0.1117, 0.7069], ["O", 0.6648, 0.2123, 0.9172], ["O", 0.5409, 0.5337, 0.9581], ["O", 0.3007, 0.0256, 0.7175], ["Ga", 0.0193, 0.2806, 0.8814], ["O", 0.0564, 0.1394, 0.9036], ["O", 0.1461, 0.6491, 0.9216], ["O", 0.3505, 0.151, 0.9649], ["Ga", 0.5882, 0.9324, 0.7108], ["Ga", 0.2085, 0.5478, 0.8543], ["O", 0.1019, 0.2759, 0.7957], ["O", 0.6147, 0.8865, 0.8576], ["O", 0.8851, 0.7877, 0.7781], ["Ga", 0.4809, 0.1634, 0.71], ["O", 0.649, 0.3041, 0.6275], ["Ga", 0.3736, 0.3822, 0.7091], ["O", 0.3496, 0.9322, 0.7717], ["Ga", 0.0212, 0.9618, 0.8899], ["Ga", 0.684, 0.6836, 0.6423], ["O", 0.3239, 0.2097, 0.6266], ["Ga", 0.9925, 0.1432, 0.8237], ["Ga", 0.822, 0.6082, 0.6865], ["O", 0.9001, 0.1576, 0.8552], ["O", 0.5024, 0.0076, 0.6272], ["Ga", 0.9945, 0.7452, 0.8011], ["O", 0.9943, 0.705, 0.6702], ["O", 0.1185, 0.2976, 0.6308], ["O", 0.5352, 0.029, 0.9618], ["O", 0.3563, 0.3517, 0.6705], ["O", 0.7565, 0.02, 0.911], ["O", 0.9759, 0.6551, 0.8347], ["O", 0.9849, 0.4058, 0.7372], ["Ga", 0.0099, 0.6993, 0.9372], ["O", 0.8424, 0.1437, 0.9613], ["O", 0.827, 0.8339, 0.6682], ["Ga", 0.363, 0.0813, 0.8813], ["O", 0.1462, 0.3409, 0.9588], ["O", 0.5043, 0.3298, 0.7248], ["O", 0.018, 0.4424, 0.8597], ["O", 0.1675, 0.1663, 0.8344], ["O", 0.4125, 0.4163, 0.8269], ["O", 0.6553, 0.5417, 0.6681], ["Ga", 0.9919, 0.3455, 0.647], ["Ga", 0.4783, 0.6572, 0.9442], ["O", 0.7218, 0.3613, 0.8371], ["O", 0.083, 0.4917, 0.675], ["Hf", 0.1707, 0.1794, 0.6592], ["O", 0.1308, 0.7984, 0.6247], ["O", 0.0443, 0.8699, 0.9202], ["O", 0.9937, 0.4522, 0.7995], ["O", 0.8436, 0.2684, 0.6728], ["O", 0.1417, 0.9866, 0.6674], ["O", 0.5051, 0.2036, 0.6717], ["O", 0.355, 0.4565, 0.7776], ["O", 0.5569, 0.7202, 0.7768], ["O", 0.0489, 0.0473, 0.9605], ["O", 0.6572, 0.6996, 0.8227], ["Hf", 0.5107, 0.3576, 0.6464], ["Ga", 0.1836, 0.8796, 0.6905], ["O", 0.1579, 0.8365, 0.9628], ["Ga", 0.0013, 0.8384, 0.6428], ["O", 0.4655, 0.9231, 0.9053], ["Ga", 0.9045, 0.4566, 0.8337], ["Ga", 0.9528, 0.7634, 0.7424], ["O", 0.834, 0.531, 0.9208], ["O", 0.741, 0.9314, 0.7226], ["Ga", 0.1894, 0.0044, 0.9447], ["O", 0.3475, 0.0816, 0.9188], ["O", 0.2482, 0.7256, 0.8661], ["O", 0.4187, 0.1997, 0.8086]]}, "structure_after_r2scan": {"lattice_angstrom": [[9.567, 5.524, 0.0], [-9.567, 5.524, 0.0], [0.0, 0.0, 47.705]], "sites_fractional": [["Ga", 0.999, 0.498, 0.587], ["Ga", 0.1636, 0.8268, 0.5874], ["Ga", 0.0004, 0.9972, 0.586], ["Ga", 0.1598, 0.3261, 0.5909], ["Ga", 0.3294, 0.6646, 0.5896], ["Ga", 0.3299, 0.1666, 0.5888], ["Ga", 0.5001, 0.5008, 0.5859], ["Ga", 0.6654, 0.8303, 0.5869], ["Ga", 0.4985, 0.9991, 0.5886], ["Ga", 0.6671, 0.3282, 0.5887], ["Ga", 0.8335, 0.6666, 0.5858], ["Ga", 0.8281, 0.1591, 0.5881], ["N", 0.1661, 0.6628, 0.5738], ["N", 0.3311, 0.9993, 0.5758], ["N", 0.1653, 0.167, 0.5747], ["N", 0.3268, 0.4952, 0.5765], ["N", 0.4973, 0.8306, 0.5753], ["N", 0.5001, 0.3307, 0.5749], ["N", 0.6661, 0.6664, 0.5729], ["N", 0.8324, 0.9968, 0.5741], ["N", 0.6651, 0.1627, 0.5745], ["N", 0.8308, 0.4965, 0.5748], ["N", 0.0011, 0.8325, 0.5731], ["N", 0.9961, 0.3271, 0.5754], ["Ga", 0.167, 0.6663, 0.5335], ["Ga", 0.3331, 0.0002, 0.5343], ["Ga", 0.1671, 0.1677, 0.5338], ["Ga", 0.3313, 0.4992, 0.5346], ["Ga", 0.4992, 0.8328, 0.5341], ["Ga", 0.5003, 0.3326, 0.534], ["Ga", 0.6669, 0.6671, 0.5328], ["Ga", 0.8332, 0.9998, 0.5334], ["Ga", 0.6665, 0.1662, 0.5338], ["Ga", 0.8328, 0.4991, 0.5337], ["Ga", 0.0006, 0.8335, 0.533], ["Ga", 0.9999, 0.3322, 0.5342], ["N", 0.0, 0.5, 0.5203], ["N", 0.1667, 0.8333, 0.5203], ["N", 0.0, 0.0, 0.5203], ["N", 0.1667, 0.3333, 0.5203], ["N", 0.3333, 0.6667, 0.5203], ["N", 0.3333, 0.1667, 0.5203], ["N", 0.5, 0.5, 0.5203], ["N", 0.6667, 0.8333, 0.5203], ["N", 0.5, 0.0, 0.5203], ["N", 0.6667, 0.3333, 0.5203], ["N", 0.8333, 0.6667, 0.5203], ["N", 0.8333, 0.1667, 0.5203], ["Ga", 0.0, 0.5, 0.4793], ["Ga", 0.1667, 0.8333, 0.4793], ["Ga", 0.0, 0.0, 0.4793], ["Ga", 0.1667, 0.3333, 0.4793], ["Ga", 0.3333, 0.6667, 0.4793], ["Ga", 0.3333, 0.1667, 0.4793], ["Ga", 0.5, 0.5, 0.4793], ["Ga", 0.6667, 0.8333, 0.4793], ["Ga", 0.5, 0.0, 0.4793], ["Ga", 0.6667, 0.3333, 0.4793], ["Ga", 0.8333, 0.6667, 0.4793], ["Ga", 0.8333, 0.1667, 0.4793], ["N", 0.1667, 0.6667, 0.4658], ["N", 0.3333, 1.0, 0.4658], ["N", 0.1667, 0.1667, 0.4658], ["N", 0.3333, 0.5, 0.4658], ["N", 0.5, 0.8333, 0.4658], ["N", 0.5, 0.3333, 0.4658], ["N", 0.6667, 0.6667, 0.4658], ["N", 0.8333, 1.0, 0.4658], ["N", 0.6667, 0.1667, 0.4658], ["N", 0.8333, 0.5, 0.4658], ["N", 0.0, 0.8333, 0.4658], ["N", 1.0, 0.3333, 0.4658], ["Ga", 0.1667, 0.6667, 0.4248], ["Ga", 0.3333, 1.0, 0.4248], ["Ga", 0.1667, 0.1667, 0.4248], ["Ga", 0.3333, 0.5, 0.4248], ["Ga", 0.5, 0.8333, 0.4248], ["Ga", 0.5, 0.3333, 0.4248], ["Ga", 0.6667, 0.6667, 0.4248], ["Ga", 0.8333, 1.0, 0.4248], ["Ga", 0.6667, 0.1667, 0.4248], ["Ga", 0.8333, 0.5, 0.4248], ["Ga", 0.0, 0.8333, 0.4248], ["Ga", 1.0, 0.3333, 0.4248], ["N", 0.0, 0.5, 0.4114], ["N", 0.1667, 0.8333, 0.4114], ["N", 0.0, 0.0, 0.4114], ["N", 0.1667, 0.3333, 0.4114], ["N", 0.3333, 0.6667, 0.4114], ["N", 0.3333, 0.1667, 0.4114], ["N", 0.5, 0.5, 0.4114], ["N", 0.6667, 0.8333, 0.4114], ["N", 0.5, 0.0, 0.4114], ["N", 0.6667, 0.3333, 0.4114], ["N", 0.8333, 0.6667, 0.4114], ["N", 0.8333, 0.1667, 0.4114], ["Ga", 0.0, 0.5, 0.3704], ["Ga", 0.1667, 0.8333, 0.3704], ["Ga", 0.0, 0.0, 0.3704], ["Ga", 0.1667, 0.3333, 0.3704], ["Ga", 0.3333, 0.6667, 0.3704], ["Ga", 0.3333, 0.1667, 0.3704], ["Ga", 0.5, 0.5, 0.3704], ["Ga", 0.6667, 0.8333, 0.3704], ["Ga", 0.5, 0.0, 0.3704], ["Ga", 0.6667, 0.3333, 0.3704], ["Ga", 0.8333, 0.6667, 0.3704], ["Ga", 0.8333, 0.1667, 0.3704], ["N", 0.1667, 0.6667, 0.357], ["N", 0.3333, 1.0, 0.357], ["N", 0.1667, 0.1667, 0.357], ["N", 0.3333, 0.5, 0.357], ["N", 0.5, 0.8333, 0.357], ["N", 0.5, 0.3333, 0.357], ["N", 0.6667, 0.6667, 0.357], ["N", 0.8333, 1.0, 0.357], ["N", 0.6667, 0.1667, 0.357], ["N", 0.8333, 0.5, 0.357], ["N", 0.0, 0.8333, 0.357], ["N", 1.0, 0.3333, 0.357], ["H", 0.3333, 1.0, 0.3356], ["H", 0.1667, 0.1667, 0.3356], ["H", 0.3333, 0.5, 0.3356], ["H", 0.5, 0.8333, 0.3356], ["H", 0.6667, 0.6667, 0.3356], ["H", 0.6667, 0.1667, 0.3356], ["H", 0.8333, 0.5, 0.3356], ["H", 0.0, 0.8333, 0.3356], ["H", 1.0, 0.3333, 0.3356], ["Ga", 0.9946, 0.4971, 0.0003], ["Ga", 0.169, 0.8359, 0.0004], ["Ga", 0.0074, 0.0065, 0.9992], ["Ga", 0.1696, 0.3371, 0.9985], ["Ga", 0.3305, 0.6655, 0.0008], ["Ga", 0.3358, 0.1697, 0.0025], ["Ga", 0.5059, 0.5047, 0.9986], ["Ga", 0.6646, 0.8352, 0.9988], ["Ga", 0.5012, 0.0028, 0.0002], ["Ga", 0.6671, 0.3378, 0.0012], ["Ga", 0.8423, 0.6773, 0.0015], ["Ga", 0.8382, 0.1679, 0.9999], ["N", 0.1633, 0.665, 0.0131], ["N", 0.336, 0.0003, 0.0145], ["N", 0.17, 0.1736, 0.014], ["N", 0.3379, 0.5003, 0.0128], ["N", 0.498, 0.8343, 0.0134], ["N", 0.5026, 0.3399, 0.014], ["N", 0.6697, 0.6717, 0.0128], ["N", 0.8346, 0.9985, 0.0126], ["N", 0.6717, 0.1714, 0.013], ["N", 0.8336, 0.504, 0.014], ["N", 0.0061, 0.8419, 0.0143], ["N", 0.0022, 0.3345, 0.0135], ["Ga", 0.1661, 0.6665, 0.0542], ["Ga", 0.3337, 0.9994, 0.0547], ["Ga", 0.1666, 0.1679, 0.0544], ["Ga", 0.3339, 0.499, 0.0539], ["Ga", 0.4998, 0.8336, 0.0542], ["Ga", 0.5004, 0.3349, 0.0547], ["Ga", 0.6666, 0.6674, 0.054], ["Ga", 0.8336, 0.9992, 0.0538], ["Ga", 0.6676, 0.1673, 0.0542], ["Ga", 0.8336, 0.5005, 0.0546], ["Ga", 0.0011, 0.8352, 0.0546], ["Ga", 0.0006, 0.3333, 0.0542], ["N", 0.0, 0.5, 0.0679], ["N", 0.1667, 0.8333, 0.0679], ["N", 0.0, 0.0, 0.0679], ["N", 0.1667, 0.3333, 0.0679], ["N", 0.3333, 0.6667, 0.0679], ["N", 0.3333, 0.1667, 0.0679], ["N", 0.5, 0.5, 0.0679], ["N", 0.6667, 0.8333, 0.0679], ["N", 0.5, 0.0, 0.0679], ["N", 0.6667, 0.3333, 0.0679], ["N", 0.8333, 0.6667, 0.0679], ["N", 0.8333, 0.1667, 0.0679], ["Ga", 0.0, 0.5, 0.1089], ["Ga", 0.1667, 0.8333, 0.1089], ["Ga", 0.0, 0.0, 0.1089], ["Ga", 0.1667, 0.3333, 0.1089], ["Ga", 0.3333, 0.6667, 0.1089], ["Ga", 0.3333, 0.1667, 0.1089], ["Ga", 0.5, 0.5, 0.1089], ["Ga", 0.6667, 0.8333, 0.1089], ["Ga", 0.5, 0.0, 0.1089], ["Ga", 0.6667, 0.3333, 0.1089], ["Ga", 0.8333, 0.6667, 0.1089], ["Ga", 0.8333, 0.1667, 0.1089], ["N", 0.1667, 0.6667, 0.1223], ["N", 0.3333, 1.0, 0.1223], ["N", 0.1667, 0.1667, 0.1223], ["N", 0.3333, 0.5, 0.1223], ["N", 0.5, 0.8333, 0.1223], ["N", 0.5, 0.3333, 0.1223], ["N", 0.6667, 0.6667, 0.1223], ["N", 0.8333, 1.0, 0.1223], ["N", 0.6667, 0.1667, 0.1223], ["N", 0.8333, 0.5, 0.1223], ["N", 0.0, 0.8333, 0.1223], ["N", 1.0, 0.3333, 0.1223], ["Ga", 0.1667, 0.6667, 0.1633], ["Ga", 0.3333, 1.0, 0.1633], ["Ga", 0.1667, 0.1667, 0.1633], ["Ga", 0.3333, 0.5, 0.1633], ["Ga", 0.5, 0.8333, 0.1633], ["Ga", 0.5, 0.3333, 0.1633], ["Ga", 0.6667, 0.6667, 0.1633], ["Ga", 0.8333, 1.0, 0.1633], ["Ga", 0.6667, 0.1667, 0.1633], ["Ga", 0.8333, 0.5, 0.1633], ["Ga", 0.0, 0.8333, 0.1633], ["Ga", 1.0, 0.3333, 0.1633], ["N", 0.0, 0.5, 0.1767], ["N", 0.1667, 0.8333, 0.1767], ["N", 0.0, 0.0, 0.1767], ["N", 0.1667, 0.3333, 0.1767], ["N", 0.3333, 0.6667, 0.1767], ["N", 0.3333, 0.1667, 0.1767], ["N", 0.5, 0.5, 0.1767], ["N", 0.6667, 0.8333, 0.1767], ["N", 0.5, 0.0, 0.1767], ["N", 0.6667, 0.3333, 0.1767], ["N", 0.8333, 0.6667, 0.1767], ["N", 0.8333, 0.1667, 0.1767], ["Ga", 0.0, 0.5, 0.2178], ["Ga", 0.1667, 0.8333, 0.2178], ["Ga", 0.0, 0.0, 0.2178], ["Ga", 0.1667, 0.3333, 0.2178], ["Ga", 0.3333, 0.6667, 0.2178], ["Ga", 0.3333, 0.1667, 0.2178], ["Ga", 0.5, 0.5, 0.2178], ["Ga", 0.6667, 0.8333, 0.2178], ["Ga", 0.5, 0.0, 0.2178], ["Ga", 0.6667, 0.3333, 0.2178], ["Ga", 0.8333, 0.6667, 0.2178], ["Ga", 0.8333, 0.1667, 0.2178], ["N", 0.1667, 0.6667, 0.2312], ["N", 0.3333, 1.0, 0.2312], ["N", 0.1667, 0.1667, 0.2312], ["N", 0.3333, 0.5, 0.2312], ["N", 0.5, 0.8333, 0.2312], ["N", 0.5, 0.3333, 0.2312], ["N", 0.6667, 0.6667, 0.2312], ["N", 0.8333, 1.0, 0.2312], ["N", 0.6667, 0.1667, 0.2312], ["N", 0.8333, 0.5, 0.2312], ["N", 0.0, 0.8333, 0.2312], ["N", 1.0, 0.3333, 0.2312], ["H", 0.3333, 1.0, 0.2526], ["H", 0.1667, 0.1667, 0.2526], ["H", 0.3333, 0.5, 0.2526], ["H", 0.5, 0.8333, 0.2526], ["H", 0.6667, 0.6667, 0.2526], ["H", 0.6667, 0.1667, 0.2526], ["H", 0.8333, 0.5, 0.2526], ["H", 0.0, 0.8333, 0.2526], ["H", 1.0, 0.3333, 0.2526], ["O", 0.5378, 0.0947, 0.8557], ["Ga", 0.8826, 0.9454, 0.7009], ["O", 0.4266, 0.2401, 0.8692], ["O", 0.7906, 0.6413, 0.7232], ["O", 0.4517, 0.5486, 0.7192], ["O", 0.4075, 0.6492, 0.9101], ["Ga", 0.8417, 0.9872, 0.6434], ["Ga", 0.6729, 0.0196, 0.943], ["Ga", 0.4702, 0.5676, 0.8116], ["O", 0.9658, 0.094, 0.6739], ["Ga", 0.7396, 0.7922, 0.7919], ["Ga", 0.1826, 0.0777, 0.7339], ["Ga", 0.6945, 0.4463, 0.7333], ["O", 0.5334, 0.5204, 0.6237], ["O", 0.1568, 0.8765, 0.8151], ["Ga", 0.9294, 0.4521, 0.7654], ["Ga", 0.3051, 0.2707, 0.7968], ["Ga", 0.7541, 0.8188, 0.8488], ["O", 0.2028, 0.9386, 0.872], ["Ga", 0.4271, 0.6154, 0.7512], ["Ga", 0.8419, 0.3715, 0.9299], ["Ga", 0.9412, 0.3963, 0.7011], ["Ga", 0.1771, 0.4437, 0.793], ["O", 0.0022, 0.9945, 0.6252], ["O", 0.2493, 0.5853, 0.7642], ["Hf", 0.6501, 0.1411, 0.6584], ["Ga", 0.5105, 0.1748, 0.943], ["O", 0.3169, 0.6794, 0.6283], ["O", 0.2781, 0.7958, 0.6722], ["O", 0.8419, 0.9466, 0.8155], ["O", 0.6509, 0.3547, 0.9622], ["O", 0.9012, 0.8377, 0.8671], ["O", 0.2995, 0.5665, 0.821], ["O", 0.6252, 0.8358, 0.9603], ["Hf", 0.6558, 0.0192, 0.8755], ["O", 0.0062, 0.9283, 0.7255], ["O", 0.1079, 0.7547, 0.7216], ["Ga", 0.5443, 0.2504, 0.8389], ["O", 0.8155, 0.1346, 0.6274], ["Ga", 0.1408, 0.5024, 0.9426], ["O", 0.8592, 0.685, 0.963], ["O", 0.2255, 0.1083, 0.7711], ["O", 0.9927, 0.3492, 0.9167], ["O", 0.59, 0.9286, 0.6705], ["Ga", 0.2954, 0.2873, 0.8597], ["Ga", 0.2964, 0.0124, 0.7933], ["O", 0.0352, 0.6607, 0.7684], ["Ga", 0.708, 0.5335, 0.947], ["Ga", 0.3219, 0.7508, 0.9024], ["O", 0.8404, 0.6922, 0.6237], ["Hf", 0.2538, 0.7539, 0.7479], ["O", 0.7922, 0.4304, 0.7018], ["Ga", 0.428, 0.8379, 0.6488], ["O", 0.2203, 0.3893, 0.8754], ["O", 0.9769, 0.4781, 0.9615], ["Ga", 0.1453, 0.7861, 0.8504], ["O", 0.008, 0.4889, 0.6252], ["O", 0.7533, 0.4211, 0.7661], ["O", 0.3156, 0.6278, 0.9629], ["O", 0.4313, 0.7875, 0.7292], ["O", 0.2006, 0.2126, 0.7098], ["Ga", 0.0122, 0.1714, 0.942], ["Ga", 0.1307, 0.6444, 0.6497], ["O", 0.6805, 0.8312, 0.626], ["O", 0.6135, 0.1025, 0.7074], ["O", 0.6759, 0.2116, 0.9213], ["O", 0.5457, 0.5438, 0.9579], ["O", 0.3027, 0.019, 0.717], ["Ga", 0.0183, 0.2699, 0.8832], ["O", 0.0462, 0.1371, 0.9055], ["O", 0.1494, 0.6569, 0.9217], ["O", 0.3515, 0.1588, 0.9652], ["Ga", 0.5891, 0.9231, 0.7112], ["Ga", 0.2128, 0.5305, 0.8554], ["O", 0.1209, 0.2548, 0.8048], ["O", 0.614, 0.8503, 0.8571], ["O", 0.8856, 0.7725, 0.7782], ["Ga", 0.4834, 0.1548, 0.71], ["O", 0.651, 0.2988, 0.6274], ["Ga", 0.3755, 0.3727, 0.7098], ["O", 0.3422, 0.9104, 0.7719], ["Ga", 0.0502, 0.9784, 0.8851], ["Ga", 0.6854, 0.6769, 0.6426], ["O", 0.3262, 0.2042, 0.6268], ["Ga", 0.9839, 0.1169, 0.8295], ["Ga", 0.8245, 0.599, 0.6865], ["O", 0.8736, 0.14, 0.8583], ["O", 0.5056, 0.0016, 0.6274], ["Ga", 0.994, 0.728, 0.801], ["O", 0.9973, 0.698, 0.6704], ["O", 0.1209, 0.292, 0.6306], ["O", 0.5291, 0.0309, 0.9618], ["O", 0.3586, 0.3429, 0.6711], ["O", 0.7349, 0.9976, 0.9102], ["O", 0.9824, 0.6365, 0.8338], ["O", 0.9922, 0.3952, 0.7363], ["Ga", 0.0159, 0.7145, 0.9354], ["O", 0.8452, 0.144, 0.9611], ["O", 0.8296, 0.8263, 0.6683], ["Ga", 0.3901, 0.0551, 0.8828], ["O", 0.1469, 0.3425, 0.9594], ["O", 0.5074, 0.3209, 0.7249], ["O", 0.0197, 0.4191, 0.8578], ["O", 0.1223, 0.1214, 0.8531], ["O", 0.4019, 0.3907, 0.8289], ["O", 0.6582, 0.5344, 0.6682], ["Ga", 0.9957, 0.3411, 0.6467], ["Ga", 0.4835, 0.6686, 0.9441], ["O", 0.7232, 0.371, 0.8313], ["O", 0.0872, 0.4862, 0.6747], ["Hf", 0.1725, 0.1719, 0.6593], ["O", 0.1313, 0.7929, 0.6247], ["O", 0.0576, 0.8865, 0.9184], ["O", 0.9952, 0.4234, 0.7988], ["O", 0.8475, 0.2608, 0.6725], ["O", 0.1434, 0.9795, 0.6678], ["O", 0.5101, 0.1981, 0.6719], ["O", 0.3596, 0.4408, 0.7784], ["O", 0.5583, 0.7076, 0.7791], ["O", 0.0531, 0.0472, 0.9616], ["O", 0.6605, 0.6689, 0.8232], ["Hf", 0.5131, 0.351, 0.6468], ["Ga", 0.1851, 0.8712, 0.6909], ["O", 0.16, 0.843, 0.9623], ["Ga", 0.0023, 0.8315, 0.6432], ["O", 0.4558, 0.933, 0.8978], ["Ga", 0.9052, 0.4377, 0.8329], ["Ga", 0.9545, 0.7512, 0.7425], ["O", 0.8382, 0.5374, 0.9207], ["O", 0.7435, 0.9242, 0.7226], ["Ga", 0.1979, 0.0131, 0.9439], ["O", 0.3576, 0.0963, 0.9185], ["O", 0.2453, 0.7056, 0.8653], ["O", 0.4118, 0.1813, 0.8089]]}, "definitions": "The barrier for holes is the channel's valence edge less the insulator's, and that for electrons is the insulator's conduction edge less the channel's. By our own rule, the glass's valence edge passes over one filled level for every 20 anions, which in oxides usually puts it 0.2 to 0.7 eV under the highest, and with nitrogen can put it further. Its conduction edge passes over up to as many empty levels that are spread over fewer than ten atoms.", "run_times": ["r²SCAN and HSE06 on the channel's crystal (4 atoms): 11 s on 16 vCPUs (Intel Xeon).", "melt, quench and vibrations of the glass with PET-MAD, 6 runs (120 atoms): 2,593 to 2,874 s each on 4 vCPUs (AMD EPYC).", "r²SCAN relaxation of the glass in the DFT code, 6 runs (120 atoms): 208 to 909 s each on 16 vCPUs (AMD EPYC, Intel Xeon).", "levels of the glass in the DFT code, once with HSE06 and twice with dielectric-dependent PBE0, 6 runs (120 atoms): 415 to 1,217 s each on 16 vCPUs (AMD EPYC, Intel Xeon).", "melt and quench of the insulator on the channel with PET-MAD, 10 runs (302 atoms): 1,265 to 1,930 s each on 16 vCPUs (AMD EPYC).", "r²SCAN relaxation of the stack in the DFT code, 10 runs (392 atoms): 365 to 1,472 s each on 16 vCPUs (AMD EPYC, Intel Xeon)."]}